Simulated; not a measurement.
{"formula": "BaLaON", "space_group": "Pmc2_1", "property": "relaxed structure and formation energy", "method": {"name": "r²SCAN", "program": "dft", "known_error": "On compounds other than oxides and halides in our tests, it missed measured formation enthalpies by 0.06 eV per atom and volumes by 1.6% on average. Its competing phases and elements may have used any of our builds. Put on one zero, their energies agreed within 0.13 meV per atom in nine of ten, but about one magnetic run in fifty ended in another state."}, "notes": ["The hull is built from a list of measured and predicted phases of these elements, in the same method. Most of those were relaxed by a learned potential and then loosely by DFT, which in a few left the potential's cell as it was.", "Our list of phases has no other structure of this formula, so none was compared.", "The gap in r²SCAN is typically 20 to 30% too narrow, by our tests."], "structure": {"cell": {"a": 4.353, "b": 7.553, "c": 5.715}, "sites": [["Ba", "2a", 0, 0.1702, 0], ["La", "2b", 0.5, 0.3409, 0.5087], ["O", "2a", 0, 0.194, 0.4737], ["N", "2b", 0.5, 0.3583, 0.926]], "relaxed_in": "r²SCAN", "before_relaxation": {"source": "a calculated one from the Open Quantum Materials Database", "space_group": "Pmc2_1", "cell": {"a": 4.25, "b": 7.262, "c": 6.216}, "sites": [["Ba", "2a", 0, 0.1754, 0], ["La", "2b", 0.5, 0.3367, 0.5005], ["O", "2a", 0, 0.189, 0.4313], ["N", "2b", 0.5, 0.3611, 0.8761]]}}, "values": {"formation_energy_eV_per_atom": -2.06, "energy_above_hull_meV_per_atom": 85, "cohesive_energy_eV_per_atom": 5.46, "band_gap_eV": 1.48, "gap_is_direct": false, "least_direct_gap_eV": 1.68, "density_g_per_cm3": 5.41, "volume_Å3_per_atom": 23.48, "magnetic_order": "none", "dimensions_of_bonding": 3, "is_polar": true, "nearest_neighbours_Å": {"La–N": 2.32, "La–O": 2.45, "Ba–N": 2.63}, "neighbours": {"Ba": "2 N at 2.63 Å and 3 O (1 at 2.71, 1 at 2.75 and 1 at 3.01 Å) [BaN₂O₃ trigonal bipyramid]", "La": "3 N (1 at 2.32, 1 at 2.39 and 1 at 3.33 Å) and 2 O at 2.45 Å [distorted LaN₃O₂ trigonal bipyramid]", "O": "2 La at 2.45 Å (125° apart) and 3 Ba (1 at 2.71, 1 at 2.75 and 1 at 3.01 Å)", "N": "3 La (1 at 2.32, 1 at 2.39 and 1 at 3.33 Å) and 2 Ba at 2.63 Å"}, "shortest_distances_of_other_pairs_Å": {"La–La": 3.73, "Ba–La": 3.78, "Ba–Ba": 3.84}, "lowest_mixture_of_other_formulas": [{"formula": "BaO", "space_group": "Fm-3m", "share_of_atoms": 0.5, "formation_energy_eV_per_atom": -2.759, "structure_is_from": "the Materials Project"}, {"formula": "LaN", "space_group": "I4mm", "share_of_atoms": 0.5, "formation_energy_eV_per_atom": -1.531, "structure_is_from": "our own calculations"}], "energy_above_that_mixture_meV_per_atom": 85}, "notes_on_the_results": {"notes": ["DFT reaches this structure both by itself and after a learned potential has taken the relaxation's first steps. No distortion of lower symmetry was looked for, except any that an order of spins or orbitals brings, so the crystal may be unstable against one.", "Through its 3 O and 2 N, Ba shares edges with 2 Ba and 4 La, and corners with 4 Ba (Ba–N/O–Ba 111 to 173°) and 4 La. Through its 2 O and 3 N, La shares edges with 4 Ba and 2 La, and corners with 4 Ba and 4 La (La–O/N–La 125 to 175°).", "The formation energy is relative to bcc Ba, double hcp La, O₂ molecules and N₂ molecules.", "The LaN in the mixture lies 12 meV per atom below a measured form, which is in space group Fm-3m (COD 1537959).", "No moments survive from a start with parallel spins.", "The band gap is indirect, from the zone-boundary point k = (0.5, 0.5, 0) to Γ. The least direct gap lies at Γ. Here k is in the reciprocal axes of the conventional cell."]}, "run_times": {"relaxation_and_ground_state": ["The learned potential PET-MAD, first guess at the structure, which DFT may not use (8 atoms): 12 s on 4 vCPUs (AMD EPYC).", "r²SCAN single point, 3 runs (8 atoms): from 13 s (48 k-points, spin-polarised) to 14 s (210 k-points) on 4 vCPUs (AMD EPYC), summing to 41 s.", "r²SCAN relaxation, 4 runs (8 atoms): from 9 s (36 k-points, 2 steps) to 22 s (48 k-points, 8 steps) on 4 vCPUs (AMD EPYC), summing to 55 s.", "r²SCAN single point with band energies, 3 runs (8 atoms, 48 k-points): from 9 s (bands at 7 k-points) to 14 s (bands at 88 k-points) on 4 vCPUs (AMD EPYC), summing to 33 s.", "Together these used 9.4 vCPU-minutes."]}}